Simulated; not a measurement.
{"formula": "BiO(IO3)", "space_group": "Pca2_1", "property": "relaxed structure and ground state", "method": {"name": "PBE", "program": "VASP 6.6.1", "in_general": "The crystal is relaxed with density functional theory in VASP, a plane-wave PAW code, using PBE, a GGA functional, with spin. DFT starts from a learned potential's guess (PET-MAD or PET-OMat) where that lies near the starting structure, and from the starting structure too where the guess goes far. A few collinear magnetic orders are tried wherever a moment survives, and the relaxation keeps the starting symmetry unless such an order lowers it. All this is at 0 K, for perfectly ordered crystals, without zero-point energy, spin–orbit coupling, a Hubbard U or long-range dispersion forces. VASP gives the energies, forces and stresses, and our own optimiser moves the atoms and the cell, with the stress corrected for the finite cutoff.", "caveats": ["Spin–orbit coupling, which is left out, may narrow this gap. In our tests on 266 insulators with bismuth, pooled over methods from PBE and r²SCAN to hybrids and G₀W₀, it took 0.45 eV off the gap in the median, and up to 1.7."]}, "values": {"volume_Å3_per_atom": 15.62, "density_g_per_cm3": 7.08, "formation_energy_eV_per_atom": -0.741, "band_gap_eV": 2.47, "least_direct_gap_eV": 2.67, "magnetic_order": "none"}, "structure": {"cell": {"a": 5.726, "b": 11.286, "c": 5.802}, "sites": [["Bi", "4a", 0.0206, 0.1086, 0], ["I", "4a", 0.0032, 0.365, 0.4737], ["O", "4a", 0.1246, 0.2197, 0.378], ["O", "4a", 0.1544, 0.7052, 0.2164], ["O", "4a", 0.2391, 0.0005, 0.7345], ["O", "4a", 0.2499, 0.4327, 0.1292]], "relaxed_in": "PBE", "starting_structure": "a measured one from the Crystallography Open Database", "before_relaxation": {"space_group": "Pca2_1", "cell": {"a": 5.658, "b": 11.039, "c": 5.748}, "sites": [["Bi", "4a", 0.0209, 0.1104, 0], ["I", "4a", 0.0023, 0.3671, 0.4755], ["O", "4a", 0.1206, 0.2196, 0.3801], ["O", "4a", 0.152, 0.7021, 0.2179], ["O", "4a", 0.2336, 0.0032, 0.7279], ["O", "4a", 0.2474, 0.4328, 0.1276]]}}, "measured": ["Measured at an unlisted temperature: a = 5.658 Å, b = 11.039 Å and c = 5.748 Å (Nguyen et al., Journal of the American Chemical Society, 2011; COD 4106584). The relaxed volume is 4.4% larger. In the measured cell, the relaxed fractional coordinates put every atom within 0.06 Å of its measured place."], "notes_on_the_results": {"notes": ["Relaxed BiO(IO₃): space group Pca2_1, 24 atoms in the primitive cell, 15.62 Å³ per atom, 7.08 g/cm³", "Neighbours: Bi has 7 O at 2.29 to 2.85 Å [1 more O at 3.22 Å]. I has 3 O (1 at 1.84, 1 at 1.85 and 1 at 1.87 Å) [IO₃ trigonal pyramid]. O1 has 1 I at 1.87 Å and 2 Bi at 2.49 and 2.60 Å. O2 has 1 I at 1.85 Å and 1 Bi at 2.85 Å (I–O–Bi 126°). O3 has 4 Bi at 2.29 to 2.55 Å. O4 has 1 I at 1.84 Å. The shortest Bi–Bi distance is 3.77 Å.", "The strongest bonds, judged by their lengths, form layers, and the shortest contact between those is I–O at 2.85 Å.", "Formation energy: −0.741 eV per atom, from rhombohedral Bi (space group R-3m), solid I₂ (space group Cmce) and O₂ molecules.", "Magnetism: no moments survive from a start with parallel spins.", "Band gap (PBE): 2.47 eV, indirect, from a point near k = (0.42, 0.5, 0) to the zone-boundary point k = (0, 0.5, 0). The least direct gap is 2.67 eV, at the zone-boundary point k = (0, 0.5, 0). Spin–orbit coupling, which is left out, may narrow this gap. In our tests on 266 insulators with bismuth, pooled over methods from PBE and r²SCAN to hybrids and G₀W₀, it took 0.45 eV off the gap in the median, and up to 1.7. Here k is in the reciprocal axes of the conventional cell."]}, "run_times": {"this_calculation": ["VASP, PBE single point (24 atoms, 18 k-points, spin-polarised, light settings): 2.3 min on 32 vCPUs (AMD EPYC).", "The learned potential PET-OMat, finite-difference Hessian to precondition DFT's relaxation, 2 runs (24 atoms): 9 to 13 s each on 4 vCPUs (AMD EPYC).", "VASP, PBE relaxation, 2 runs (24 atoms): 2.6 min (18 k-points, 4 steps) and 3.1 min (72 k-points, 1 step) on 32 vCPUs.", "VASP, PBE single point with band energies (24 atoms, 24 k-points, bands at 114 k-points): 8.9 min on 32 vCPUs (AMD EPYC).", "Together these used 9.0 vCPU-hours."]}}